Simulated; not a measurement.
{"formula": "La2AuGa3", "space_group": "Pmm2", "property": "orbital make-up of the electronic states", "method": {"name": "r²SCAN, with Löwdin's projections of the states", "program": "our DFT code", "known_error": "In our tests on 61 crystals, our DFT code and VASP agreed within 0.05 eV on a centre and 1 point on a share nine times in ten, but another choice of orbitals often changes a share by 10 to 60% of itself, and typically moves a centre by 0.1 eV, or by 0.3 for an early metal's d and 0.7 for a metal's p."}, "notes": ["Our DFT code projects the states on free atoms' orbitals, made orthogonal by Löwdin's method, and our own script averages over energy, so counts and shares are approximate.", "A shell's centre is the mean energy of the middle 80% of its filled states, over all its element's atoms, and its marks are the means around their 10% and 90% points. Its count includes its share of the bonds, so a formally empty shell has one too.", "Energies are from the Fermi level, and states are counted down to −12 eV, or −17 for La 5d, Ga 4s and Ga 4p. A shell may have gaps between its marks, so its centre is a mean and needn't be a level. Weight in a distant band can pull a mark far out, and the centre too.", "Densities of states are of both spins, and are converged to about 5%, except beside narrow peaks and in dips. Those at the Fermi level are averaged over about 0.1 eV, so beside a steep edge they take in its tail.", "The rest of the states lies in shells that aren't named, such as most elements' outer s, or in no orbital, as between the atoms. Most metals' empty p shells aren't projected on, so their neighbours' counts and shares take in part of that weight.", "The d shell of La is wide enough to take in part of the neighbours' states, so its weight in the filled states and at the Fermi level can be too high.", "The f shell of La is empty in the free atom, so its count is mixed in from other states, and its weight in the filled states and at the Fermi level depends much on the projection.", "These states are calculated without spin–orbit coupling, which would split Au 5d."], "values": {"filled_shells": {"La 5d": {"electrons_per_atom": 2.0, "centre_eV": -2.02, "lower_mark_eV": -6.5, "upper_mark_eV": -0.2}, "La 4f": {"electrons_per_atom": 0.1, "centre_eV": -1.55, "lower_mark_eV": -5.2, "upper_mark_eV": -0.2}, "Au 5d": {"electrons_per_atom": 9.5, "centre_eV": -5.01, "lower_mark_eV": -5.8, "upper_mark_eV": -4.2}, "Ga 4s": {"electrons_per_atom": 1.1, "centre_eV": -6.47, "lower_mark_eV": -8.3, "upper_mark_eV": -2.6}, "Ga 4p": {"electrons_per_atom": 2.3, "centre_eV": -2.14, "lower_mark_eV": -6.1, "upper_mark_eV": -0.3}}, "states_at_the_fermi_level_per_eV_per_atom": 0.65, "mean_states_per_eV_per_atom_in_ranges_from_the_fermi_level": {"−1.5 to 0 eV": 0.7, "−0.3 to 0 eV": 0.79, "0 to 0.3 eV": 0.68, "0 to 1.5 eV": 0.46}, "shares_at_the_fermi_level_percent": {"La 5d": 50, "Ga 4p": 36, "La 4f": 4, "Au 5d": 3, "Ga 4s": 1, "the rest": 6}, "states_at_the_fermi_level_per_eV_per_atom_of_its_element": {"La 5d": 0.97, "La 4f": 0.085, "Au 5d": 0.11, "Ga 4s": 0.016, "Ga 4p": 0.47}}, "structure": {"cell": {"a": 4.339, "b": 4.344, "c": 7.713}, "sites": [["La", "1a", 0, 0, 0], ["La", "1b", 0, 0.5, 0.5044], ["Au", "1c", 0.5, 0, 0.3381], ["Ga", "1c", 0.5, 0, 0.6737], ["Ga", "1d", 0.5, 0.5, 0.1617], ["Ga", "1d", 0.5, 0.5, 0.8377]], "relaxed_in": "r²SCAN", "starting_structure": "a calculated one from the Alexandria database"}, "ground_state": {"method": "r²SCAN", "program": "our DFT code", "energy_above_hull_meV_per_atom": 51, "magnetic_order": "none"}, "notes_on_the_results": {"notes": ["Within 1.5 eV of the Fermi level the density of states, per eV and atom and averaged over about 0.1 eV, is highest (0.93) at −0.40 eV. It stays above half of that from −1.88 to +0.68 eV, which reaches beyond those 1.5 eV. Within 1.5 eV of the Fermi level it is lowest (0.14) at +1.35 eV."]}, "run_times": {"this_property": ["Our DFT code, r²SCAN single point with density of states (6 atoms, 320 k-points, 2,025-point k-mesh for the density of states): 19 s on 16 vCPUs (AMD EPYC)."]}}